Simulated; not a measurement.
{"material": "amorphous SiO₂/largely crystalline HfO₂ with an oxide layer of 75% Ba and 25% Po", "family": "dipole layers between amorphous silica and largely crystalline hafnia", "design": {"dopant": "Ba", "codopant": "Po", "share": 25}, "added_cations_1e14_per_cm2": {"Ba": 5.44, "Po": 1.81}, "method": "Learned potentials made this structure. NEP89 quenched the two films, and PET-MAD relaxed them, and then, with every mass set to 25 u, melted the middle of the stack at 5000 K, held it at 3200 K for 4.5 ps, cooled it to 1400 K in 9 ps and then to 100 K, and relaxed it. r²SCAN at 500 eV (PAW, Γ point, dipole correction) then relaxed it for up to 12 steps, towards 0.12 eV/Å. Atoms tagged 0 stayed where the potentials put them, and those tagged 2 moved as one body. The undoped stacks' and crystalline oxides' values were calculated beforehand in the DFT code, with the same PAW files. A threshold shift is the vacuum step of a blank, which is the same stack with a layer of HfO₂, less this stack's.", "check_against_measurements": "This method missed its check: for six elements, differences between mean shifts were 0.32 V off, where 0.25 was allowed and predicting no change gives 0.44. That supports a large change's direction, and not its size. The other quantities are unchecked. No measured shift was compared for Ba. No measured shift was compared for Po.", "limits": "There is no silicon channel, gate metal or fixed charge, and the layer was put at the interface by hand. The potentials have no explicit long-range electrostatics. PET-MAD's energies favour large dipoles more than r²SCAN's do, so it probably exaggerates differences between layers. The slab's free faces can set its gap. The melt's height is fixed by an assumed volume for each oxide, which the added thickness mostly repeats.", "note": "This is one small glass. Its step scatters from glass to glass by 0.6 to 1.2 V, depending on the layer, so only the mean of many is a prediction. A state's shares are as the DFT code divides it among the atoms, and another division would give other shares.", "zero_of_the_shifts": "The blank only adds HfO₂ to HfO₂, which should shift nothing, yet its vacuum step lies 0.26 ± 0.05 V from that of the stack with no layer, for an unknown cause. So the zero of these shifts is unsure by about that much, and those from the blank were mostly more negative than the measured ones.", "threshold_shift_of_all_cells_V": {"mean": -1.208, "standard_error": 0.083, "cells": 128, "mean_from_the_stack_with_no_layer": -0.944}, "r2SCAN": {"vacuum_step_hafnia_less_silica_eV": 0.193, "slab_gap_eV": 2.368, "highest_filled_state_shares": {"O": 0.89, "Si": 0.01, "Hf": 0.02, "Ba": 0.01, "Po": 0.08}, "lowest_empty_state_shares": {"O": 0.44, "Si": 0.01, "Hf": 0.03, "Ba": 0.06, "Po": 0.47}, "threshold_shift_V": -0.96, "largest_force_left_eV_per_angstrom": 0.116, "dopants": {"Ba": {"effective_coordination_number": 5.57, "oxygen_bond_angstrom": 2.71, "share_of_its_oxygens_on_Si": 0.46, "share_of_its_oxygens_on_Hf": 0.46}, "Po": {"effective_coordination_number": 3.93, "oxygen_bond_angstrom": 2.086, "share_of_its_oxygens_on_Si": 0.12, "share_of_its_oxygens_on_Hf": 0.62}}, "Si_O_Si_bridges": 45, "oxygens_on_one_Si": 6, "O_O_bonds": 0}, "structure_from_the_learned_potentials": {"cell_angstrom": [10.5, 10.5, 30.0], "elements": "O Si Si O O Si Si O O Si O O O O O O Si Si O O O O O Si O O O O O Si O O Si Si Si O O O O O Si O Si O O Si O Si O O O O O O Si Si Si O Si O Si O O O O O Si Si Si O O O O O Hf O O O O O Hf O Hf O Hf O O O O Hf O O O O O Hf O Hf Hf O Hf O O Hf Hf O O O O Hf O O Hf O O Hf Hf O Hf Hf O Hf Hf O O O Hf O O O O Hf O Hf O O Hf Hf O O O O O O O Ba Ba O Ba Po Ba O O Ba Ba O O O O O O Po", "tags": "100010010110110111110011000011111010011100101100100110011100101100100111222212212121221211222221122221211212112212211212111111212112211222111111111111111111111111", "positions_angstrom": [[9.528, 5.901, 11.548], [0.858, 0.258, 6.754], [0.683, 7.931, 6.406], [0.767, 7.976, 8.036], [8.107, 2.096, 13.496], [5.648, 7.048, 6.661], [1.409, 3.101, 6.819], [4.819, 5.318, 12.88], [6.904, 7.275, 5.608], [4.912, 5.597, 14.581], [9.021, 10.384, 12.213], [8.52, 2.298, 8.282], [0.762, 2.744, 10.967], [8.549, 3.339, 18.754], [2.857, 6.079, 8.126], [4.222, 10.301, 11.027], [4.296, 8.353, 13.66], [7.986, 1.216, 12.202], [8.216, 8.112, 11.074], [2.174, 8.915, 10.106], [10.346, 3.455, 6.561], [1.143, 9.414, 5.872], [4.109, 7.078, 14.683], [9.464, 9.095, 11.323], [4.306, 6.373, 6.005], [8.108, 4.556, 7.06], [7.948, 8.412, 7.693], [8.141, 2.042, 5.808], [6.484, 0.532, 11.983], [7.402, 2.444, 9.489], [9.353, 6.689, 14.588], [1.422, 6.519, 10.461], [5.266, 6.432, 11.762], [8.178, 8.204, 6.072], [5.719, 0.213, 10.574], [1.36, 10.481, 8.277], [1.685, 6.778, 5.878], [2.854, 4.447, 10.13], [6.321, 9.488, 9.689], [1.64, 0.186, 11.896], [8.206, 0.493, 6.362], [6.148, 6.028, 7.809], [0.547, 6.598, 11.86], [6.993, 0.261, 7.457], [0.094, 8.21, 12.117], [2.789, 9.618, 11.418], [1.627, 2.932, 8.406], [8.802, 3.104, 6.885], [10.041, 9.536, 9.895], [5.395, 8.51, 7.39], [6.852, 3.969, 9.311], [8.24, 2.102, 10.84], [4.183, 6.573, 10.531], [9.749, 0.4, 6.876], [2.838, 5.842, 6.532], [2.046, 3.09, 9.947], [8.209, 6.518, 10.804], [6.758, 5.996, 11.287], [6.639, 9.308, 8.125], [1.596, 1.596, 6.186], [1.762, 1.808, 11.929], [2.412, 4.269, 6.246], [5.407, 7.858, 12.559], [6.015, 1.55, 9.658], [9.667, 7.594, 5.883], [8.064, 9.692, 5.367], [2.826, 6.013, 9.777], [0.899, 9.18, 9.127], [7.376, 5.182, 8.377], [8.372, 6.102, 9.25], [1.987, 2.351, 13.389], [1.165, 5.853, 13.083], [4.584, 6.532, 22.821], [4.254, 8.281, 24.632], [3.106, 10.032, 24.206], [7.063, 4.782, 24.586], [8.704, 6.497, 18.927], [9.507, 8.285, 24.63], [7.106, 10.035, 22.627], [3.533, 3.08, 18.941], [0.442, 1.282, 23.1], [0.781, 6.483, 18.97], [5.698, 4.781, 23.108], [4.013, 4.443, 15.252], [3.108, 3.031, 24.204], [1.811, 4.787, 24.582], [5.963, 4.768, 20.998], [7.112, 6.526, 22.625], [8.429, 1.226, 20.449], [7.45, 10.006, 20.524], [4.582, 3.032, 22.813], [4.58, 10.034, 22.822], [9.833, 6.535, 22.817], [1.809, 1.282, 24.572], [9.506, 4.787, 24.633], [1.982, 10.063, 20.449], [5.93, 1.34, 20.968], [8.362, 6.532, 24.21], [5.697, 1.284, 23.111], [9.504, 1.278, 24.628], [8.36, 3.033, 24.215], [3.483, 6.412, 18.834], [1.856, 3.036, 22.62], [4.662, 4.765, 19.469], [4.709, 1.366, 19.343], [7.112, 3.032, 22.628], [0.786, 1.296, 20.896], [9.832, 3.036, 22.824], [0.808, 9.717, 18.863], [2.002, 3.029, 20.455], [9.826, 10.032, 22.811], [7.065, 8.282, 24.578], [9.899, 4.786, 19.21], [1.856, 10.029, 22.619], [1.861, 6.531, 22.62], [7.442, 3.003, 20.468], [7.404, 6.521, 20.531], [4.251, 1.286, 24.632], [4.752, 8.155, 19.263], [3.108, 6.531, 24.208], [5.971, 6.462, 19.041], [7.041, 9.984, 17.165], [2.071, 6.531, 20.508], [0.901, 3.435, 18.807], [0.684, 4.79, 20.968], [8.547, 8.278, 20.74], [0.447, 4.786, 23.105], [3.228, 8.314, 20.563], [1.813, 8.284, 24.577], [8.505, 4.778, 20.802], [0.718, 8.239, 20.958], [8.36, 10.031, 24.208], [7.062, 1.286, 24.587], [9.985, 8.19, 19.152], [5.964, 8.244, 20.935], [4.253, 4.778, 24.627], [0.446, 8.286, 23.102], [5.694, 8.283, 23.108], [9.794, 4.92, 16.832], [5.989, 10.069, 19.079], [5.977, 3.076, 18.979], [3.22, 4.792, 20.834], [4.546, 9.71, 14.51], [3.244, 1.245, 20.674], [8.429, 9.575, 18.589], [9.794, 9.246, 14.723], [9.852, 4.205, 13.693], [3.461, 10.171, 18.716], [4.517, 2.651, 13.369], [8.498, 6.623, 16.388], [7.041, 3.292, 16.609], [6.435, 5.464, 15.039], [8.046, 0.993, 16.559], [1.849, 5.649, 16.643], [10.006, 1.311, 18.285], [5.149, 0.899, 16.89], [7.624, 8.69, 15.848], [10.049, 7.882, 17.003], [2.983, 8.629, 12.693], [4.974, 8.583, 17.159], [3.022, 2.086, 10.835], [3.719, 10.014, 16.559]]}, "structure_after_r2SCAN": {"cell_angstrom": [10.5, 10.5, 30.0], "elements": "O Si Si O O Si Si O O Si O O O O O O Si Si O O O O O Si O O O O O Si O O Si Si Si O O O O O Si O Si O O Si O Si O O O O O O Si Si Si O Si O Si O O O O O Si Si Si O O O O O Hf O O O O O Hf O Hf O Hf O O O O Hf O O O O O Hf O Hf Hf O Hf O O Hf Hf O O O O Hf O O Hf O O Hf Hf O Hf Hf O Hf Hf O O O Hf O O O O Hf O Hf O O Hf Hf O O O O O O O Ba Ba O Ba Po Ba O O Ba Ba O O O O O O Po", "tags": "100010010110110111110011000011111010011100101100100110011100101100100111222212212121221211222221122221211212112212211212111111212112211222111111111111111111111111", "positions_angstrom": [[9.641, 5.874, 11.46], [0.858, 0.258, 6.754], [0.683, 7.931, 6.406], [0.767, 7.976, 8.036], [8.075, 2.093, 13.479], [5.648, 7.048, 6.661], [1.409, 3.101, 6.819], [4.872, 5.195, 12.76], [6.904, 7.275, 5.608], [4.901, 5.486, 14.45], [9.018, 10.379, 12.173], [8.52, 2.298, 8.282], [0.727, 2.68, 10.941], [8.691, 3.11, 18.432], [2.857, 6.079, 8.126], [4.228, 10.309, 11.008], [4.354, 8.254, 13.508], [7.978, 1.202, 12.193], [8.248, 8.071, 11.045], [2.203, 8.931, 10.053], [10.346, 3.455, 6.561], [1.143, 9.414, 5.872], [4.125, 6.982, 14.522], [9.473, 9.074, 11.311], [4.306, 6.373, 6.005], [8.108, 4.556, 7.06], [7.948, 8.412, 7.693], [8.141, 2.042, 5.808], [6.485, 0.518, 11.97], [7.401, 2.446, 9.488], [9.259, 6.587, 14.219], [1.496, 6.569, 10.457], [5.343, 6.318, 11.673], [8.178, 8.204, 6.072], [5.723, 0.216, 10.563], [1.36, 10.481, 8.277], [1.685, 6.778, 5.878], [2.799, 4.431, 10.14], [6.332, 9.488, 9.686], [1.669, 0.142, 11.905], [8.206, 0.493, 6.362], [6.148, 6.028, 7.809], [0.614, 6.608, 11.855], [6.993, 0.261, 7.457], [0.128, 8.212, 12.084], [2.811, 9.592, 11.38], [1.627, 2.932, 8.406], [8.802, 3.104, 6.885], [10.043, 9.542, 9.886], [5.395, 8.51, 7.39], [6.852, 3.969, 9.311], [8.233, 2.096, 10.836], [4.274, 6.48, 10.435], [9.749, 0.4, 6.876], [2.838, 5.842, 6.532], [2.022, 3.067, 9.953], [8.289, 6.475, 10.781], [6.851, 5.906, 11.241], [6.639, 9.308, 8.125], [1.596, 1.596, 6.186], [1.732, 1.764, 11.917], [2.412, 4.269, 6.246], [5.473, 7.757, 12.433], [6.018, 1.548, 9.644], [9.667, 7.594, 5.883], [8.064, 9.692, 5.367], [2.855, 5.988, 9.769], [0.899, 9.18, 9.127], [7.376, 5.182, 8.377], [8.41, 6.09, 9.21], [1.867, 2.304, 13.389], [1.276, 5.879, 13.065], [4.716, 6.291, 22.475], [4.386, 8.04, 24.286], [3.237, 9.791, 23.86], [7.195, 4.541, 24.239], [8.83, 6.242, 18.587], [9.639, 8.044, 24.283], [7.237, 9.794, 22.28], [3.649, 2.833, 18.616], [0.574, 1.041, 22.753], [0.887, 6.238, 18.63], [5.83, 4.54, 22.761], [3.93, 4.365, 15.074], [3.24, 2.79, 23.857], [1.942, 4.546, 24.236], [6.091, 4.526, 20.624], [7.243, 6.285, 22.278], [8.544, 0.981, 20.088], [7.569, 9.76, 20.198], [4.713, 2.791, 22.467], [4.712, 9.794, 22.475], [9.964, 6.294, 22.47], [1.941, 1.041, 24.226], [9.638, 4.546, 24.286], [2.1, 9.832, 20.118], [6.074, 1.116, 20.631], [8.493, 6.291, 23.863], [5.828, 1.043, 22.764], [9.636, 1.037, 24.281], [8.492, 2.792, 23.868], [3.599, 6.197, 18.494], [1.988, 2.795, 22.273], [4.778, 4.529, 19.1], [4.83, 1.151, 19.036], [7.244, 2.791, 22.282], [0.909, 1.047, 20.518], [9.964, 2.795, 22.478], [0.96, 9.446, 18.482], [2.137, 2.791, 20.116], [9.958, 9.791, 22.465], [7.197, 8.041, 24.232], [10.03, 4.546, 18.935], [1.988, 9.788, 22.272], [1.992, 6.29, 22.273], [7.555, 2.767, 20.133], [7.528, 6.276, 20.192], [4.382, 1.045, 24.285], [4.872, 7.902, 18.946], [3.24, 6.29, 23.861], [6.1, 6.235, 18.684], [7.108, 9.772, 16.866], [2.203, 6.296, 20.167], [1.007, 3.193, 18.479], [0.82, 4.558, 20.625], [8.682, 8.035, 20.404], [0.579, 4.545, 22.758], [3.36, 8.077, 20.236], [1.945, 8.043, 24.23], [8.642, 4.537, 20.49], [0.847, 8.004, 20.597], [8.491, 9.79, 23.862], [7.194, 1.045, 24.24], [10.104, 7.949, 18.819], [6.103, 8.003, 20.585], [4.384, 4.537, 24.28], [0.578, 8.044, 22.755], [5.826, 8.042, 22.761], [9.791, 4.653, 16.307], [6.09, 9.843, 18.757], [6.112, 2.83, 18.615], [3.356, 4.563, 20.475], [4.604, 9.632, 14.301], [3.38, 1.022, 20.377], [8.532, 9.317, 18.243], [9.82, 9.225, 14.66], [9.985, 4.094, 13.582], [3.562, 9.971, 18.43], [4.466, 2.452, 13.508], [8.542, 6.438, 16.052], [7.328, 3.054, 16.274], [6.395, 5.309, 14.97], [8.227, 0.669, 16.178], [1.828, 5.656, 16.25], [10.139, 1.066, 18.025], [5.207, 0.728, 16.594], [7.645, 8.452, 15.576], [10.177, 7.621, 16.654], [3.022, 8.518, 12.567], [5.037, 8.394, 16.843], [3.002, 2.077, 10.851], [3.784, 9.838, 16.34]]}, "run_times": ["melt and quench of 2 cells with the learned potential PET-MAD, 64 runs (162 atoms): 1,970 to 12,846 s each on 4 vCPUs (AMD EPYC, Intel Xeon).", "r²SCAN relaxation, 128 runs (162 atoms): 371 to 2,532 s each on 16 vCPUs (AMD EPYC, Intel Xeon).", "HSE06 single point, 4 runs (162 atoms): 584 to 1,464 s each on 16 vCPUs (AMD EPYC, Intel Xeon)."]}